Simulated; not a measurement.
{"formula": "RuRh2Zn", "space_group": "P4/mmm", "property": "electric field gradients and quadrupole couplings", "method": {"name": "r²SCAN", "program": "dft", "known_error": "In our tests on 74 crystals, 83 quadrupole couplings of various elements lay typically 10% from the measured ones, and within 25% four times in five, though small ones can be far off."}, "notes": ["The gradients are for atoms at rest. Vzz is the tensor's principal value of largest size. A coupling is the size of eQVzz/h, for the isotope's tabulated quadrupole moment Q (Stone, IAEA, INDC(NDS)-0833, 2021)."], "caution": "Some of these results are doubtful; see the notes after them.", "structure": {"cell": {"a": 2.727, "c": 7.264}, "sites": [["Ru", "1a", 0, 0, 0], ["Rh", "2h", 0.5, 0.5, 0.2501], ["Zn", "1b", 0, 0, 0.5]], "relaxed_in": "r²SCAN", "starting_structure": "a calculated one from the Alexandria database"}, "values": {"sites": {"Ru": {"Vzz_1e21_V_per_m2": -3.77, "asymmetry": 0.0, "isotope": "101Ru", "quadrupole_coupling_size_MHz": 42.0, "highest_NQR_line_MHz": 12.6}, "Rh": {"Vzz_1e21_V_per_m2": 3.07, "asymmetry": 0.0}, "Zn": {"Vzz_1e21_V_per_m2": -1.47, "asymmetry": 0.0, "Vzz_axis": "along c", "isotope": "67Zn", "quadrupole_coupling_size_MHz": 4.34, "highest_NQR_line_MHz": 1.3}}}, "ground_state": {"method": "r²SCAN", "program": "dft", "energy_above_hull_meV_per_atom": 46, "magnetic_order": "none"}, "notes_on_the_results": {"notes": ["At Ru and Rh, a coarser mesh of k-points may change the gradient by up to a quarter, or by 0.04 × 10²¹ V/m² where it is small."]}, "run_times": {"this_property": ["r²SCAN single point with electric field gradients (4 atoms, 18,502 k-points): 18 s on 16 vCPUs (AMD EPYC).", "r²SCAN single point with electric field gradients (4 atoms, 7,056 k-points): 28 s on 4 vCPUs (AMD EPYC).", "Together these used 6.7 vCPU-minutes."]}}